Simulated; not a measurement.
{"formula": "Zr3Fe3GaGe2", "space_group": "P-62m", "property": "altermagnetism and spin splitting", "method": {"name": "r²SCAN", "program": "dft", "known_error": "Its classing of a given order agreed with a second analysis for all 137 antiferromagnets in our tests, so it is as sure as the calculated order and structure."}, "notes": ["The remaining notes are on the crystal's structure and ground state.", "r²SCAN puts the magnetic metals Cr, Fe and Co too low in energy beside many of their compounds, so one that has been made can seem unstable, most of all where that element is among its competing phases.", "A non-collinear magnetic order, of which none was calculated, may be lower.", "r²SCAN can give a metal moments that are too large, or that the real one lacks, and can choose the wrong order."], "caution": "The crystal's structure or ground state is in some doubt; see the notes after the results.", "structure": {"cell": {"a": 6.752, "c": 3.732}, "sites": [["Zr", "3f", 0.4112, 0, 0], ["Fe", "3g", 0.7544, 0, 0.5], ["Ga", "1a", 0, 0, 0], ["Ge", "2d", "1/3", "2/3", 0.5]], "relaxed_in": "r²SCAN", "starting_structure": "a calculated one, made by putting other elements into a structure from the Materials Project or the Crystallography Open Database and relaxing it with the learned potential PET-OMat"}, "values": {"is_altermagnet": false, "largest_spin_moment_within_a_sphere_μB": 2.8}, "ground_state": {"method": "r²SCAN", "program": "dft", "energy_above_hull_meV_per_atom": 51, "magnetic_order": "antiferromagnetic"}, "notes_on_the_results": {"notes": ["In the calculated order, spins are parallel out to 3.73 Å, and opposed in 2/3 of the Fe–Fe pairs at 4.50 Å and in none at 4.71 Å. The real crystal's pattern can be another.", "It isn't an altermagnet, since a translation takes one spin's atoms to the other's, which makes the two spins' bands the same at every k-point. None of the orders that were searched is one.", "The remaining notes are on the crystal's structure and ground state.", "In its magnetic order, a distortion shifts atoms by up to 0.04 Å, which is averaged out in the structure that is given."]}}